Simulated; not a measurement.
{"material": "amorphous Ta₀.₇Ca₀.₃O₂.₀₅ on monolayer WS₂", "family": "amorphous insulators on monolayer channels", "design": {"channel": "WS2", "host": "Ta", "guest": "Ca", "share": 0.3, "nitrogen": 0}, "what": "one periodic stack of amorphous Ta₀.₇Ca₀.₃O₂.₀₅ and monolayer WS₂, with two interfaces", "formula": "Ca11Ta26W12H8O80S24", "method": "A stack is periodic, with one perfect trigonal prismatic sheet of 12 formula units between the two faces of a film of the insulator. The film was melted and quenched alone by the learned potential PET-MAD, with every mass set to 25 u, and four hydrogens on each face, which extra anions balance (two H₂O in an oxide). Restraints kept it within 21 Å, the anions apart, and each hydrogen on an anion near its face. That potential, with D3's dispersion, laid the sheet on the film and set the stack's height. Then r²SCAN+rVV10 relaxed its atoms for up to about eight steps at Γ, and r²SCAN at one other k-point lined up the sheet and the film's middle by the potentials at their atoms. The insulator's edges are medians over 6 cells of the glass alone, which PET-MAD quenched and r²SCAN relaxed. They are from PBE0 with 1/ε∞ of exact exchange, in one snapshot of PET-MAD's zero-point and 300 K vibrations. The sheet is cut from the 2H crystal, as r²SCAN+rVV10 relaxes that. Its edges are the free sheet's in HSE06, each moved as spin–orbit coupling moves r²SCAN's. The code is our DFT code, but for the crystal, the spin–orbit shifts and the glass's ε∞, which are VASP's.", "check_against_measurements": {"summary": "This method failed its check, against 20 barriers for holes by photoemission on MoS₂ and WS₂ of one or more layers. A change of insulator was 1.31 eV off (root mean square), where 0.5 was allowed and predicting no change gives 1.28. The values were 1.0 eV off, and the worst, one each of TiO₂ and ZnO, 2.5 eV. Three changes of channel on silica were 0.95 eV off, against 0.57. Six conduction edges by internal photoemission were from 0.4 eV too low to 1.4 eV too high. These figures are from before hydrogen was tethered to the anions in the melt. The channel's gap, which the barrier for electrons subtracts, is unchecked, as are the density, the permittivity and the bonds.", "properties": {}}, "caveats": ["The barriers rest on the dipoles of the film's faces, which the potential and the assumed amount of hydrogen set, and the standard errors leave that out. The potential feels no long-range field, and nothing keeps a film unpolarised. So a stack's barriers are for the film's middle, between faces whose own can differ by 2 eV. An insulator that is grown on a sheet may meet it quite differently, and its screening of the sheet's gap isn't included.", "A stack has a gap if r²SCAN gives it over 0.3 eV at its one k-point. The others are averaged in, and the mean is unsound if they are the majority.", "By our own rule, a cell is partly crystallised if its cations' strongest Bragg peak is over half a perfect crystal's. Glassy ones have 0.15 to 0.4 of it, and some lie between.", "The hybrid's gaps of these glasses can miss those of real films by about 2 eV either way. Silica's is 9.9 eV against a measured 8.9 (Afanas'ev and Stesmans, 2000).", "The quick quench leaves defects in some films, such as molecules of water, or silicon with under four anions."], "this_stack": {"electron_barrier_ev": 1.744, "hole_barrier_ev": 2.189, "r2scan_gap_at_one_k_point_ev": 2.421}, "mean_of_all_stacks": {"electron_barrier_ev": 1.362, "hole_barrier_ev": 2.572, "percent_with_a_gap": 100.0}, "partly_crystallised": false, "strongest_bragg_peak_of_the_cations": 0.249, "closest_pair_across_without_hydrogen": {"atoms": "S–O", "angstrom": 2.92}, "hydrogens_on_no_anion": 0, "quench_ps": 15.0, "structure_from_learned_potential": {"lattice_angstrom": [[10.97, 0.0, 0.0], [-5.485, 9.5, 0.0], [0.0, 0.0, 26.096]], "sites_fractional": [["W", 0.167, 0.6542, 0.0623], ["S", 0.8333, 0.3207, 0.0023], ["S", 0.8332, 0.3209, 0.1224], ["W", 0.3346, 0.9873, 0.0622], ["S", 0.0002, 0.653, 0.0023], ["S", 0.0002, 0.6548, 0.122], ["W", 0.1669, 0.1549, 0.062], ["S", 0.833, 0.8209, 0.002], ["S", 0.8328, 0.8202, 0.1215], ["W", 0.332, 0.4863, 0.0618], ["S", 0.9998, 0.1543, 0.0025], ["S", 0.0008, 0.1546, 0.1222], ["W", 0.5008, 0.8213, 0.0627], ["S", 0.1662, 0.4878, 0.0022], ["S", 0.1672, 0.4882, 0.1221], ["W", 0.5, 0.3205, 0.0621], ["S", 0.1668, 0.9875, 0.0028], ["S", 0.165, 0.9856, 0.1205], ["W", 0.6671, 0.6535, 0.0618], ["S", 0.3334, 0.3202, 0.0021], ["S", 0.3333, 0.3206, 0.1219], ["W", 0.8333, 0.9874, 0.0622], ["S", 0.5001, 0.6546, 0.0024], ["S", 0.4994, 0.6523, 0.121], ["W", 0.6672, 0.1548, 0.0623], ["S", 0.3356, 0.8206, 0.0033], ["S", 0.3338, 0.8214, 0.1223], ["W", 0.8334, 0.487, 0.0623], ["S", 0.5004, 0.1538, 0.0023], ["S", 0.4997, 0.1547, 0.1218], ["W", 0.9984, 0.8188, 0.0616], ["S", 0.667, 0.4868, 0.0022], ["S", 0.6663, 0.4873, 0.1219], ["W", 1.0, 0.3214, 0.0623], ["S", 0.6667, 0.9876, 0.0026], ["S", 0.6675, 0.9888, 0.122], ["O", 0.6093, 0.8115, 0.2247], ["O", 0.1298, 0.7417, 0.502], ["O", 0.0009, 0.8533, 0.7163], ["Ta", 0.4725, 0.2097, 0.5187], ["Ta", 0.4142, 0.2608, 0.7601], ["Ta", 0.8936, 0.1626, 0.4094], ["Ta", 0.8616, 0.3328, 0.2901], ["O", 0.4831, 0.9668, 0.3303], ["O", 0.5133, 0.0208, 0.2264], ["Ta", 0.0666, 0.6843, 0.5689], ["O", 0.5123, 0.9575, 0.6188], ["O", 0.0206, 0.8631, 0.427], ["O", 0.7683, 0.6802, 0.6511], ["Ta", 0.529, 0.901, 0.2687], ["O", 0.5603, 0.0579, 0.7193], ["Ta", 0.4851, 0.0868, 0.649], ["O", 0.3957, 0.4031, 0.787], ["O", 0.0814, 0.0568, 0.5129], ["O", 0.8347, 0.2502, 0.3561], ["O", 0.3474, 0.7305, 0.2702], ["Ca", 0.7861, 0.3798, 0.5868], ["O", 0.9164, 0.9703, 0.2379], ["O", 0.5649, 0.8167, 0.7666], ["Ta", 0.1176, 0.0026, 0.3692], ["O", 0.8119, 0.5322, 0.74], ["O", 0.3524, 0.8164, 0.4216], ["O", 0.2062, 0.1513, 0.4221], ["Ca", 0.4349, 0.7485, 0.5845], ["O", 0.6202, 0.4468, 0.58], ["O", 0.2665, 0.9719, 0.3637], ["Ta", 0.7413, 0.1055, 0.5093], ["O", 0.7723, 0.4576, 0.326], ["O", 0.1124, 0.3341, 0.5174], ["Ta", 0.9115, 0.2598, 0.8269], ["O", 0.645, 0.2101, 0.5276], ["O", 0.8805, 0.6469, 0.5352], ["Ta", 0.9499, 0.6941, 0.4612], ["O", 0.1052, 0.8028, 0.8101], ["O", 0.1985, 0.8269, 0.91], ["Ta", 0.1452, 0.5643, 0.6702], ["Ca", 0.1333, 0.2028, 0.2423], ["Ta", 0.4504, 0.0242, 0.3964], ["O", 0.525, 0.618, 0.6102], ["O", 0.6076, 0.0182, 0.4322], ["Ca", 0.9756, 0.5627, 0.8034], ["Ta", 0.203, 0.2518, 0.4809], ["Ta", 0.0157, 0.9874, 0.5767], ["O", 0.1792, 0.1524, 0.322], ["O", 0.8269, 0.8628, 0.5726], ["O", 0.2734, 0.5664, 0.7121], ["O", 0.5682, 0.2605, 0.7858], ["O", 0.5302, 0.471, 0.3758], ["Ca", 0.2869, 0.3594, 0.3636], ["O", 0.4153, 0.1428, 0.5884], ["Ta", 0.1858, 0.905, 0.7414], ["Ta", 0.0568, 0.3322, 0.5893], ["O", 0.9892, 0.3767, 0.6535], ["Ca", 0.7385, 0.2915, 0.7283], ["O", 0.2463, 0.0803, 0.7731], ["O", 0.5552, 0.7073, 0.4207], ["O", 0.8508, 0.0455, 0.4686], ["O", 0.0226, 0.4895, 0.5569], ["O", 0.7014, 0.7042, 0.3033], ["Ta", 0.6374, 0.5097, 0.3169], ["Ta", 0.49, 0.8071, 0.4597], ["O", 0.0773, 0.1674, 0.6093], ["O", 0.2184, 0.7059, 0.6157], ["O", 0.0249, 0.5178, 0.2867], ["O", 0.6959, 0.2765, 0.2489], ["Ta", 0.2646, 0.808, 0.8451], ["O", 0.735, 0.1075, 0.8075], ["O", 0.2944, 0.9735, 0.6828], ["O", 0.939, 0.2476, 0.2562], ["Ca", 0.4414, 0.1539, 0.2811], ["O", 0.3359, 0.2781, 0.5315], ["O", 0.5644, 0.3726, 0.4731], ["O", 0.2354, 0.55, 0.37], ["Ca", 0.3938, 0.3687, 0.6187], ["O", 0.0462, 0.213, 0.8517], ["O", 0.5939, 0.917, 0.5218], ["O", 0.6147, 0.6443, 0.5125], ["Ca", 0.3876, 0.5965, 0.7881], ["Ta", 0.9, 0.6656, 0.6905], ["O", 0.2118, 0.6251, 0.8361], ["O", 0.398, 0.0724, 0.4698], ["O", 0.5059, 0.6836, 0.8712], ["O", 0.0931, 0.6752, 0.7152], ["O", 0.9081, 0.0211, 0.3663], ["O", 0.8545, 0.1858, 0.5667], ["O", 0.6617, 0.2514, 0.6495], ["O", 0.7599, 0.6091, 0.434], ["Ta", 0.6848, 0.6396, 0.5818], ["Ta", 0.5626, 0.545, 0.4512], ["Ta", 0.5498, 0.9659, 0.7815], ["O", 0.3594, 0.6738, 0.5035], ["Ca", 0.1586, 0.5394, 0.4577], ["Ca", 0.7389, 0.3761, 0.4122], ["O", 0.8286, 0.2587, 0.4571], ["O", 0.2427, 0.4254, 0.28], ["O", 0.338, 0.8767, 0.7723], ["Ta", 0.2122, 0.5642, 0.3021], ["O", 0.0865, 0.8689, 0.5941], ["O", 0.9427, 0.587, 0.6323], ["O", 0.0795, 0.2902, 0.4183], ["O", 0.2319, 0.4684, 0.6136], ["O", 0.7132, 0.9764, 0.3002], ["O", 0.9854, 0.8666, 0.3205], ["O", 0.9731, 0.5602, 0.4286], ["O", 0.2817, 0.1257, 0.2233], ["O", 0.535, 0.2075, 0.3742], ["O", 0.896, 0.3852, 0.8656], ["O", 0.4666, 0.913, 0.8528], ["O", 0.3512, 0.4288, 0.4513], ["O", 0.5078, 0.3903, 0.2734], ["Ta", 0.8334, 0.8978, 0.3044], ["O", 0.9619, 0.3627, 0.7678], ["O", 0.4329, 0.2749, 0.6894], ["H", 0.557, 0.7321, 0.2024], ["H", 0.6642, 0.1973, 0.2252], ["H", 0.8454, 0.9682, 0.2151], ["H", 0.2532, 0.0453, 0.2016], ["H", 0.1378, 0.2607, 0.867], ["H", 0.1747, 0.8926, 0.9249], ["H", 0.5148, 0.7763, 0.8744], ["H", 0.4909, 0.6463, 0.9056]]}, "structure_after_r2scan": {"lattice_angstrom": [[10.97, 0.0, 0.0], [-5.485, 9.5, 0.0], [0.0, 0.0, 26.096]], "sites_fractional": [["W", 0.1644, 0.6551, 0.0644], ["S", 0.8306, 0.3213, 0.004], ["S", 0.831, 0.3217, 0.1245], ["W", 0.3312, 0.9878, 0.0643], ["S", 0.9972, 0.6532, 0.0038], ["S", 0.997, 0.6548, 0.1244], ["W", 0.1643, 0.1553, 0.0642], ["S", 0.8293, 0.821, 0.0039], ["S", 0.8305, 0.8201, 0.1243], ["W", 0.33, 0.4878, 0.0645], ["S", 0.997, 0.1549, 0.0043], ["S", 0.9984, 0.1561, 0.1243], ["W", 0.4979, 0.822, 0.0653], ["S", 0.1641, 0.4886, 0.0041], ["S", 0.1637, 0.4883, 0.1248], ["W", 0.497, 0.3211, 0.0646], ["S", 0.1641, 0.9888, 0.0044], ["S", 0.1613, 0.9854, 0.1231], ["W", 0.6639, 0.6541, 0.0644], ["S", 0.3309, 0.3218, 0.0042], ["S", 0.3301, 0.3216, 0.1247], ["W", 0.8307, 0.9877, 0.0645], ["S", 0.497, 0.6551, 0.0048], ["S", 0.4972, 0.6538, 0.1248], ["W", 0.6641, 0.1552, 0.0643], ["S", 0.3329, 0.8212, 0.0049], ["S", 0.3304, 0.8216, 0.1251], ["W", 0.8305, 0.4876, 0.0643], ["S", 0.4973, 0.1548, 0.0041], ["S", 0.4972, 0.1548, 0.1246], ["W", 0.9958, 0.8197, 0.0635], ["S", 0.6636, 0.4874, 0.0042], ["S", 0.6641, 0.4877, 0.1247], ["W", 0.9973, 0.3221, 0.0642], ["S", 0.6639, 0.9878, 0.0045], ["S", 0.6652, 0.9898, 0.1248], ["O", 0.6559, 0.8439, 0.237], ["O", 0.1259, 0.7418, 0.5009], ["O", 0.9928, 0.8486, 0.7141], ["Ta", 0.4789, 0.2194, 0.5212], ["Ta", 0.397, 0.2556, 0.7626], ["Ta", 0.9027, 0.1717, 0.4055], ["Ta", 0.8738, 0.3464, 0.2866], ["O", 0.4658, 0.9312, 0.3404], ["O", 0.5103, 0.0259, 0.2374], ["Ta", 0.0645, 0.6785, 0.5676], ["O", 0.5093, 0.958, 0.6159], ["O", 0.0137, 0.8556, 0.4211], ["O", 0.764, 0.6616, 0.6475], ["Ta", 0.534, 0.9088, 0.2786], ["O", 0.5567, 0.0521, 0.7178], ["Ta", 0.4808, 0.0825, 0.649], ["O", 0.3751, 0.3904, 0.7955], ["O", 0.0806, 0.051, 0.5125], ["O", 0.8534, 0.2702, 0.3532], ["O", 0.3754, 0.7235, 0.2645], ["Ca", 0.7867, 0.3664, 0.5879], ["O", 0.932, 0.9989, 0.2346], ["O", 0.555, 0.811, 0.7661], ["Ta", 0.1127, 0.0017, 0.3643], ["O", 0.8098, 0.5294, 0.7407], ["O", 0.3411, 0.8059, 0.4291], ["O", 0.1894, 0.145, 0.4191], ["Ca", 0.4361, 0.7424, 0.5871], ["O", 0.6162, 0.4312, 0.5731], ["O", 0.2555, 0.9578, 0.3671], ["Ta", 0.7377, 0.0974, 0.5055], ["O", 0.7794, 0.466, 0.3239], ["O", 0.1109, 0.3284, 0.5164], ["Ta", 0.9164, 0.2568, 0.823], ["O", 0.6411, 0.1993, 0.5278], ["O", 0.8773, 0.6404, 0.5339], ["Ta", 0.9487, 0.6925, 0.4587], ["O", 0.1015, 0.8008, 0.8092], ["O", 0.2034, 0.8458, 0.9093], ["Ta", 0.1367, 0.5559, 0.6682], ["Ca", 0.1482, 0.2096, 0.242], ["Ta", 0.4319, 0.0143, 0.4033], ["O", 0.5247, 0.6054, 0.606], ["O", 0.5906, 0.0091, 0.4394], ["Ca", 0.9765, 0.5608, 0.8039], ["Ta", 0.2001, 0.2466, 0.4797], ["Ta", 0.0136, 0.9803, 0.5761], ["O", 0.2149, 0.157, 0.3189], ["O", 0.8255, 0.8524, 0.5713], ["O", 0.2608, 0.5608, 0.7131], ["O", 0.5465, 0.2424, 0.7864], ["O", 0.5295, 0.461, 0.3733], ["Ca", 0.2862, 0.3586, 0.3638], ["O", 0.4123, 0.1484, 0.5908], ["Ta", 0.1772, 0.9016, 0.7405], ["Ta", 0.0548, 0.3241, 0.588], ["O", 0.9816, 0.3663, 0.6509], ["Ca", 0.7265, 0.2873, 0.731], ["O", 0.2268, 0.0758, 0.7713], ["O", 0.5477, 0.7004, 0.4192], ["O", 0.8532, 0.0463, 0.4627], ["O", 0.0237, 0.4862, 0.5556], ["O", 0.7061, 0.7158, 0.3096], ["Ta", 0.6466, 0.5212, 0.3161], ["Ta", 0.4881, 0.7986, 0.4623], ["O", 0.0743, 0.1606, 0.609], ["O", 0.2163, 0.7011, 0.615], ["O", 0.0406, 0.5302, 0.2826], ["O", 0.7037, 0.2855, 0.2473], ["Ta", 0.2647, 0.8136, 0.845], ["O", 0.7358, 0.1073, 0.8042], ["O", 0.2927, 0.9762, 0.6834], ["O", 0.9481, 0.2578, 0.2527], ["Ca", 0.4431, 0.1727, 0.2824], ["O", 0.3333, 0.2773, 0.5308], ["O", 0.5653, 0.37, 0.471], ["O", 0.2469, 0.5593, 0.3672], ["Ca", 0.3895, 0.3622, 0.618], ["O", 0.0566, 0.215, 0.845], ["O", 0.6022, 0.9067, 0.5229], ["O", 0.6171, 0.6397, 0.5093], ["Ca", 0.3787, 0.5913, 0.7892], ["Ta", 0.8976, 0.6592, 0.69], ["O", 0.2119, 0.6298, 0.8373], ["O", 0.392, 0.0797, 0.4716], ["O", 0.5094, 0.6828, 0.869], ["O", 0.0908, 0.6762, 0.7137], ["O", 0.9291, 0.0405, 0.3594], ["O", 0.8553, 0.1821, 0.563], ["O", 0.6533, 0.2528, 0.6515], ["O", 0.7587, 0.6047, 0.4304], ["Ta", 0.6855, 0.6276, 0.5775], ["Ta", 0.562, 0.5404, 0.4477], ["Ta", 0.5474, 0.9644, 0.781], ["O", 0.3603, 0.6646, 0.5067], ["Ca", 0.1645, 0.5489, 0.4546], ["Ca", 0.7374, 0.3733, 0.4084], ["O", 0.8185, 0.25, 0.4524], ["O", 0.2456, 0.4223, 0.2809], ["O", 0.3359, 0.8853, 0.7733], ["Ta", 0.2263, 0.5705, 0.299], ["O", 0.0842, 0.8624, 0.5943], ["O", 0.945, 0.579, 0.6323], ["O", 0.0849, 0.3027, 0.4183], ["O", 0.2275, 0.4648, 0.6141], ["O", 0.7213, 0.0018, 0.3096], ["O", 0.9857, 0.8809, 0.3117], ["O", 0.972, 0.558, 0.4273], ["O", 0.2929, 0.1326, 0.2182], ["O", 0.5309, 0.1892, 0.373], ["O", 0.9003, 0.3793, 0.8633], ["O", 0.467, 0.9141, 0.8523], ["O", 0.3522, 0.422, 0.4498], ["O", 0.5252, 0.4122, 0.2684], ["Ta", 0.8293, 0.9102, 0.2974], ["O", 0.96, 0.3636, 0.765], ["O", 0.4223, 0.2866, 0.6933], ["H", 0.6054, 0.7518, 0.2213], ["H", 0.6674, 0.1998, 0.2271], ["H", 0.8728, 0.0173, 0.2121], ["H", 0.257, 0.0367, 0.2076], ["H", 0.1573, 0.2581, 0.8471], ["H", 0.1715, 0.9088, 0.9203], ["H", 0.5226, 0.7769, 0.8739], ["H", 0.4957, 0.6423, 0.9027]]}, "definitions": "The barrier for holes is the channel's valence edge less the insulator's, and that for electrons is the insulator's conduction edge less the channel's. By our own rule, the glass's valence edge passes over one filled level for every 20 anions, which in oxides usually puts it 0.2 to 0.7 eV under the highest, and with nitrogen can put it further. Its conduction edge passes over up to as many empty levels that are spread over fewer than ten atoms.", "run_times": ["r²SCAN and HSE06 on the channel in our DFT code, 2 runs (3 to 12 atoms): 22 to 28 s each on 16 vCPUs (AMD EPYC, Intel Xeon).", "melt, quench and vibrations of the glass with PET-MAD, 6 runs (104 atoms): 1,608 to 1,800 s each on 4 vCPUs (AMD EPYC).", "r²SCAN relaxation of the glass in our DFT code, 6 runs (104 atoms): 127 to 1,175 s each on 16 vCPUs (AMD EPYC, Intel Xeon).", "levels of the glass in our DFT code, once with HSE06 and twice with dielectric-dependent PBE0, 6 runs (104 atoms): 307 to 960 s each on 16 vCPUs (AMD EPYC, Intel Xeon).", "melt and quench of the film with PET-MAD, 16 runs (125 atoms): 1,939 to 2,838 s each on 4 vCPUs (AMD EPYC).", "relaxation of the sheet on the film with PET-MAD and D3, 16 runs (161 atoms): 454 to 661 s each on 4 vCPUs (AMD EPYC).", "r²SCAN+rVV10 relaxation of the stack in our DFT code, 16 runs (161 atoms): 71 to 257 s each on 16 vCPUs (AMD EPYC, Intel Xeon)."]}